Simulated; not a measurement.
{"formula": "Li6Ho(BO3)3", "space_group": "P2_1/c", "property": "orbital make-up of the electronic states", "method": {"name": "r²SCAN, with Löwdin's projections of the states", "program": "our DFT code", "known_error": "In our tests on 61 crystals, our DFT code and VASP agreed within 0.05 eV on a centre and 1 point on a share nine times in ten, but another choice of orbitals often changes a share by 10 to 60% of itself, and typically moves a centre by 0.1 eV, or by 0.3 for an early metal's d and 0.7 for a metal's p."}, "notes": ["Our DFT code projects the states on free atoms' orbitals, made orthogonal by Löwdin's method, and our own script averages over energy, so counts and shares are approximate.", "A shell's centre is the mean energy of the middle 80% of its filled states, over all its element's atoms, and its marks are the means around their 10% and 90% points. Its count includes its share of the bonds, so a formally empty shell has one too.", "What a shell has below the lowest energy that is counted, as in the 2s bands of N, O and F, is left out, so its count can be short.", "Energies are from the valence-band top, and states are counted down to −12 eV. A shell may have gaps between its marks, so its centre is a mean and needn't be a level. Weight in a distant band can pull a mark far out, and the centre too.", "The shares of the highest filled and the lowest empty state are means over any states that are degenerate with them. Those within 0.3 eV can differ, since a flatter band nearby can outweigh that state.", "The d shell of Ho is wide enough to take in part of the neighbours' states, so its weight in the filled states can be too high.", "The remaining notes are on the crystal's structure and ground state.", "Ho is calculated as trivalent, with its 4f electrons held in the core, so their moment and levels are left out. Its PAW file is pslibrary's, regenerated with an added f projector that was set by agreement with VASP.", "The gap in r²SCAN is usually too narrow, but the 4f levels that are left out, above all Pr's and Tb's, can really lie inside a wide gap, and make the real one narrower still."], "caution": "Some of these results are doubtful; see the notes after them.", "structure": {"cell": {"a": 7.144, "b": 16.285, "c": 6.611, "beta": 105.28}, "sites": [["Li", "4e", 0.0459, 0.03, 0.1705], ["Li", "4e", 0.0609, 0.7049, 0.0457], ["Li", "4e", 0.1936, 0.5347, 0.0557], ["Li", "4e", 0.2154, 0.2058, 0.8657], ["Li", "4e", 0.3643, 0.0531, 0.9166], ["Li", "4e", 0.4291, 0.0037, 0.3236], ["Ho", "4e", 0.4194, 0.6903, 0.8475], ["B", "4e", 0.0599, 0.6155, 0.6892], ["B", "4e", 0.2147, 0.1213, 0.5001], ["B", "4e", 0.4145, 0.6354, 0.3381], ["O", "4e", 0.0363, 0.0884, 0.4141], ["O", "4e", 0.0782, 0.6987, 0.7292], ["O", "4e", 0.1076, 0.0788, 0.9241], ["O", "4e", 0.2237, 0.5685, 0.7711], ["O", "4e", 0.2409, 0.2032, 0.5581], ["O", "4e", 0.3526, 0.6854, 0.1648], ["O", "4e", 0.3818, 0.0744, 0.5401], ["O", "4e", 0.4104, 0.5525, 0.3238], ["O", "4e", 0.491, 0.674, 0.5289]], "relaxed_in": "r²SCAN", "starting_structure": "a measured one from the Crystallography Open Database"}, "values": {"filled_shells": {"Ho 5d": {"electrons_per_atom": 1.2, "centre_eV": -3.13, "lower_mark_eV": -5.5, "upper_mark_eV": -0.8}, "B 2p": {"electrons_per_atom": 1.1, "centre_eV": -4.23, "lower_mark_eV": -5.0, "upper_mark_eV": -3.1}, "O 2p": {"electrons_per_atom": 5.1, "centre_eV": -2.54, "lower_mark_eV": -5.3, "upper_mark_eV": -0.7}}, "shares_within_0.3_eV_of_the_valence_band_top_percent": {"O 2p": 97, "Ho 5d": 1, "the rest": 2}, "shares_within_0.3_eV_of_the_conduction_band_bottom_percent": {"Ho 5d": 4, "O 2p": 4, "B 2p": 2, "the rest": 90}, "shares_of_the_highest_filled_state_percent": {"O 2p": 99, "the rest": 1}, "shares_of_the_lowest_empty_state_percent": {"Ho 5d": 4, "O 2p": 1, "B 2p": 1, "the rest": 94}}, "ground_state": {"method": "r²SCAN", "program": "our DFT code", "energy_above_hull_meV_per_atom": 2, "magnetic_order_without_4f_moments": "none"}, "notes_on_the_results": {"notes": ["The rest of the states lies in shells that aren't named, such as most elements' outer s, or in no orbital, as between the atoms. At the conduction-band bottom it is so large that the named shells are a poor description. Most metals' empty p shells aren't projected on, so their neighbours' counts and shares take in part of that weight."]}, "run_times": {"this_property": ["Our DFT code, r²SCAN single point with density of states (76 atoms, 48 k-points, 288-point k-mesh for the density of states): 4.1 min on 16 vCPUs (AMD EPYC)."]}}